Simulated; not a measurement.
{"formula": "Ca2SnSbN", "space_group": "P4/mmm", "property": "Mössbauer parameters", "of": {"nucleus": "121Sb"}, "method": {"name": "r²SCAN", "program": "dft", "known_error": "In our tests its isomer shifts missed 16 measured ones by 0.5 mm/s on average, and its quadrupole couplings missed 83 measured ones of various elements, three of them Sb's, by 10% in the median."}, "notes": ["The parameters are for atoms at rest. Velocities are for the γ ray of 37.13 keV. The coupling is eQVzz, for the ground level's tabulated quadrupole moment Q of −543 mb (Stone, IAEA, INDC(NDS)-0833, 2021).", "The isomer shift is against InSb, from the density at the nucleus by a straight line that is fitted to the measured shifts of 16 sites. In our tests that line put InSb itself at +0.47 mm/s, and not at zero. How well it ranks similar crystals hasn't been tested.", "Spin–orbit coupling is left out, which can move the gradients at and beside Sn and Sb. In our tests it moved some heavy elements' by next to nothing, and Bi's in Bi₂Se₃ by over half."], "values": {"sites": {"Sb": {"isomer_shift_mm_per_s": 0.0, "quadrupole_coupling_mm_per_s": 9.44, "Vzz_1e21_V_per_m2": -21.5, "asymmetry": 0, "Vzz_axis": "along c"}}}, "structure": {"cell": {"a": 4.916, "c": 4.636}, "sites": [["Ca", "2e", 0, 0.5, 0.5], ["Sn", "1a", 0, 0, 0], ["Sb", "1c", 0.5, 0.5, 0], ["N", "1b", 0, 0, 0.5]], "relaxed_in": "r²SCAN", "starting_structure": "a calculated one from the Alexandria database"}, "ground_state": {"method": "r²SCAN", "program": "dft", "energy_above_hull_meV_per_atom": 123, "magnetic_order": "none"}, "notes_on_the_results": {"notes": ["By Löwdin's projections, Sb's valence shell holds 1.63 s and 3.85 p electrons, of which the p orbital along the axis of Vzz holds 1.45 electrons, and the two across it 1.20 each on average. These counts move charge from anions to cations, so they compare only between sites with like neighbours, and to about 0.03 electron. In our tests such counts followed large changes of a gradient, but not always those of about 10%. In a few test crystals an s electron was worth about −19 mm/s of shift, and a p electron +1."]}, "run_times": {"this_property": ["r²SCAN single point with electric field gradients, 2 runs (5 atoms): 27 s (1,620 k-points) and 47 s (3,528 k-points) on 4 vCPUs (Intel Xeon).", "r²SCAN single point (5 atoms, 768 k-points): 20 s on 4 vCPUs (Intel Xeon).", "Together these used 6.3 vCPU-minutes."]}}